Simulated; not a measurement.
{"material": "amorphous SiO₂/largely crystalline HfO₂ with an oxide layer of 75% Eu and 25% Ga", "family": "dipole layers between amorphous silica and largely crystalline hafnia", "design": {"dopant": "Ga", "codopant": "Eu", "share": 75}, "added_cations_1e14_per_cm2": {"Eu": 5.44, "Ga": 1.81}, "method": "Learned potentials made this structure. NEP89 quenched the two films, and PET-MAD relaxed them, and then, with every mass set to 25 u, melted the middle of the stack at 5000 K, held it at 3200 K for 4.5 ps, cooled it to 1400 K in 9 ps and then to 100 K, and relaxed it. r²SCAN in VASP at 420 eV (PAW, Γ point, dipole correction) then relaxed it for up to 12 steps, towards 0.12 eV/Å. Atoms tagged 0 stayed where the potentials put them, and those tagged 2 moved as one body. A threshold shift is the vacuum step of a blank, which is the same stack with a layer of HfO₂, less this stack's. The learned potential is poor for open 4f shells, so it melted Y in place of Eu, and only the DFT relaxation tells the two apart. There Eu is trivalent, with its 4f electrons held in the core, so their levels are left out of the gap. Our DFT code has no PAW file of Eu, Gd or Yb with 4f in the core, so VASP calculated these cells. The undoped ones are our DFT code's.", "check_against_measurements": "This method missed its check: for six elements, differences between mean shifts were 0.32 V off, where 0.25 was allowed and predicting no change gives 0.44. That supports a large change's direction, and not its size. The other quantities are unchecked. No measured shift was compared for Eu. No measured shift was compared for Ga.", "limits": "There is no silicon channel, gate metal or fixed charge, and the layer was put at the interface by hand. The potentials have no explicit long-range electrostatics. PET-MAD's energies favour large dipoles more than r²SCAN's do, so it probably exaggerates differences between layers. The slab's free faces can set its gap. The melt's height is fixed by an assumed volume for each oxide, which the added thickness mostly repeats.", "note": "This is one small glass. Its step scatters from glass to glass by 0.6 to 1.2 V, depending on the layer, so only the mean of many is a prediction. A state's shares are of its weight inside VASP's PAW spheres, and another division would give other shares.", "zero_of_the_shifts": "The blank only adds HfO₂ to HfO₂, which should shift nothing, yet its vacuum step lies 0.26 ± 0.05 V from that of the stack with no layer, for an unknown cause. So the zero of these shifts is unsure by about that much, and those from the blank were mostly more negative than the measured ones.", "threshold_shift_of_all_cells_V": {"mean": -0.338, "standard_error": 0.074, "cells": 128, "mean_from_the_stack_with_no_layer": -0.073}, "r2SCAN": {"vacuum_step_hafnia_less_silica_eV": -1.368, "slab_gap_eV": 4.253, "highest_filled_state_shares": {"Si": 0.0, "O": 0.95, "Hf": 0.05, "Eu": 0.01, "Ga": 0.0}, "lowest_empty_state_shares": {"Si": 0.0, "O": 0.18, "Hf": 0.61, "Eu": 0.13, "Ga": 0.07}, "threshold_shift_V": -0.233, "largest_force_left_eV_per_angstrom": 0.112, "dopants": {"Eu": {"effective_coordination_number": 5.67, "oxygen_bond_angstrom": 2.315, "share_of_its_oxygens_on_Si": 0.29, "share_of_its_oxygens_on_Hf": 0.82}, "Ga": {"effective_coordination_number": 4.44, "oxygen_bond_angstrom": 1.9, "share_of_its_oxygens_on_Si": 0.0, "share_of_its_oxygens_on_Hf": 0.89}}, "Si_O_Si_bridges": 43, "oxygens_on_one_Si": 10, "O_O_bonds": 0}, "structure_from_the_learned_potentials": {"cell_angstrom": [10.5, 10.5, 29.0], "elements": "Si Si Si Si O Si O O O O O O O O Si O Si O O O O Si Si O Si O Si Si O Si O Si O O Si O O Si Si O Si O O O Si O Si O O O O O O O O Si O O O Si O O O O O O Si O O O Si O O O O Hf Hf Hf O O Hf O Hf O Hf O O Hf O O Hf Hf O O Hf Hf O O Hf Hf O O O O Hf O O Hf O Hf O O Hf O O O O O O O Hf O O O O Hf Hf O O O O O Hf Hf O O O O O O O O Hf Hf O Eu O O O O O O O Eu Ga Eu O Eu O O Eu O Eu Ga", "tags": "10110101010010101001100110010000001010010001110011011111001011010101111012222222211112211112212111111122111221212121221211121121221112221212222211111111111111111111", "positions_angstrom": [[5.277, 9.921, 11.819], [0.029, 0.477, 6.278], [3.979, 1.949, 11.731], [1.388, 1.214, 9.994], [0.359, 4.674, 5.639], [9.304, 2.611, 11.164], [9.82, 3.483, 7.661], [8.674, 1.201, 11.678], [0.684, 6.24, 7.849], [6.864, 9.759, 11.868], [0.181, 1.954, 5.627], [3.672, 9.9, 7.93], [0.548, 10.284, 9.755], [10.15, 7.222, 5.65], [4.423, 3.914, 9.571], [7.643, 7.976, 5.728], [10.342, 6.134, 9.228], [6.54, 6.491, 7.526], [8.519, 3.264, 5.358], [4.825, 10.189, 10.265], [1.301, 8.416, 12.423], [5.299, 6.483, 8.538], [2.772, 0.63, 7.329], [2.92, 4.236, 10.122], [8.35, 10.135, 11.426], [7.267, 3.893, 7.58], [9.726, 9.904, 8.799], [1.89, 5.039, 11.054], [4.418, 3.445, 8.03], [9.18, 8.419, 6.155], [9.658, 9.838, 5.479], [4.358, 3.107, 6.459], [4.987, 6.878, 5.447], [2.139, 1.494, 8.557], [7.734, 7.854, 15.435], [1.559, 10.446, 6.487], [1.769, 1.394, 15.92], [0.732, 6.16, 6.219], [6.57, 6.749, 5.938], [5.069, 7.923, 9.205], [3.713, 6.039, 6.11], [9.44, 8.628, 7.774], [3.912, 6.239, 7.714], [4.858, 2.715, 10.572], [4.034, 9.165, 9.328], [2.608, 8.778, 9.995], [8.556, 4.02, 8.535], [9.779, 0.637, 7.723], [4.846, 0.833, 12.495], [9.286, 3.62, 12.413], [2.232, 6.563, 5.717], [0.289, 2.278, 10.52], [5.361, 5.26, 9.624], [9.308, 9.163, 12.283], [8.418, 3.192, 9.907], [1.548, 7.946, 10.863], [7.074, 5.351, 5.287], [8.817, 5.601, 8.858], [4.529, 8.694, 12.495], [9.993, 3.36, 6.05], [0.163, 7.54, 10.056], [1.85, 4.588, 12.63], [3.708, 4.437, 5.762], [2.583, 1.31, 11.125], [3.584, 1.677, 6.37], [2.405, 6.576, 11.162], [7.146, 3.866, 5.956], [0.46, 5.044, 10.291], [1.916, 3.91, 17.814], [8.491, 9.86, 9.821], [3.162, 4.321, 13.606], [5.812, 2.971, 5.726], [10.319, 2.662, 19.334], [0.63, 6.612, 23.66], [7.633, 6.612, 23.653], [4.132, 10.493, 22.182], [5.882, 2.658, 23.283], [7.632, 10.495, 22.184], [5.882, 4.128, 21.89], [9.384, 6.657, 21.697], [9.381, 2.657, 23.289], [8.878, 1.912, 15.733], [8.611, 10.463, 16.151], [2.029, 1.385, 18.601], [10.181, 8.294, 13.791], [5.883, 6.656, 21.697], [9.383, 4.129, 21.898], [2.256, 6.605, 19.522], [7.321, 5.109, 20.068], [1.034, 8.142, 19.818], [7.233, 2.783, 16.843], [7.633, 5.243, 22.18], [7.628, 3.805, 23.71], [3.917, 2.895, 19.39], [0.632, 5.245, 22.185], [4.446, 8.493, 17.072], [3.974, 5.43, 20.052], [7.764, 0.161, 20.011], [5.48, 4.146, 19.204], [1.957, 3.071, 19.746], [3.783, 2.991, 12.97], [1.419, 9.334, 17.545], [2.379, 1.409, 21.7], [2.381, 9.381, 21.899], [2.348, 9.971, 19.288], [0.141, 4.368, 15.66], [0.057, 9.745, 15.07], [0.63, 10.495, 22.185], [5.884, 1.406, 21.7], [5.963, 0.392, 19.043], [2.378, 6.66, 21.702], [8.675, 3.842, 17.607], [4.132, 5.244, 22.181], [9.567, 10.482, 17.944], [4.134, 6.61, 23.655], [5.863, 5.978, 18.157], [9.381, 9.38, 21.894], [4.133, 3.803, 23.708], [3.496, 6.642, 16.453], [5.883, 9.378, 21.893], [1.612, 5.631, 16.18], [6.558, 2.414, 18.886], [3.449, 8.095, 18.788], [0.631, 1.363, 23.66], [8.639, 7.237, 19.118], [6.693, 7.133, 19.495], [2.382, 2.657, 23.285], [0.546, 0.039, 20.141], [7.63, 9.054, 23.71], [0.629, 9.055, 23.711], [7.829, 9.299, 14.69], [0.948, 5.025, 20.092], [10.182, 8.395, 18.291], [2.381, 7.908, 23.287], [4.133, 9.052, 23.709], [0.632, 3.806, 23.713], [8.736, 8.244, 16.707], [7.632, 1.363, 23.659], [4.2, 10.496, 20.091], [4.131, 1.361, 23.654], [2.382, 4.13, 21.896], [9.381, 1.408, 21.703], [5.882, 7.906, 23.283], [9.381, 7.907, 23.283], [2.932, 4.149, 15.228], [8.959, 4.466, 14.313], [3.272, 9.119, 15.411], [6.926, 0.682, 17.027], [5.239, 3.617, 17.131], [8.637, 6.84, 14.467], [7.031, 4.097, 15.258], [0.748, 6.544, 17.833], [6.189, 7.473, 15.813], [9.373, 4.97, 19.271], [9.482, 0.984, 19.718], [5.218, 5.375, 15.771], [4.148, 5.633, 13.662], [3.163, 7.672, 13.67], [1.114, 6.946, 14.707], [4.262, 0.024, 17.542], [0.174, 2.572, 16.999], [6.074, 8.805, 18.528], [3.447, 2.184, 17.079], [1.744, 10.078, 15.878]]}, "structure_after_r2SCAN": {"cell_angstrom": [10.5, 10.5, 29.0], "elements": "Si Si Si Si O Si O O O O O O O O Si O Si O O O O Si Si O Si O Si Si O Si O Si O O Si O O Si Si O Si O O O Si O Si O O O O O O O O Si O O O Si O O O O O O Si O O O Si O O O O Hf Hf Hf O O Hf O Hf O Hf O O Hf O O Hf Hf O O Hf Hf O O Hf Hf O O O O Hf O O Hf O Hf O O Hf O O O O O O O Hf O O O O Hf Hf O O O O O Hf Hf O O O O O O O O Hf Hf O Eu O O O O O O O Eu Ga Eu O Eu O O Eu O Eu Ga", "tags": "10110101010010101001100110010000001010010001110011011111001011010101111012222222211112211112212111111122111221212121221211121121221112221212222211111111111111111111", "positions_angstrom": [[5.239, 9.894, 11.792], [0.029, 0.477, 6.278], [3.936, 1.889, 11.717], [1.374, 1.192, 9.973], [0.359, 4.674, 5.639], [9.298, 2.572, 11.094], [9.82, 3.483, 7.661], [8.732, 1.157, 11.674], [0.684, 6.24, 7.849], [6.819, 9.829, 11.769], [0.181, 1.954, 5.627], [3.672, 9.9, 7.93], [0.548, 10.246, 9.756], [10.15, 7.222, 5.65], [4.418, 3.916, 9.567], [7.643, 7.976, 5.728], [10.321, 6.144, 9.202], [6.54, 6.491, 7.526], [8.519, 3.264, 5.358], [4.736, 10.2, 10.264], [1.235, 8.549, 12.32], [5.299, 6.483, 8.538], [2.772, 0.63, 7.329], [2.918, 4.296, 10.073], [8.309, 10.13, 11.338], [7.267, 3.893, 7.58], [9.726, 9.904, 8.799], [1.841, 5.032, 10.997], [4.418, 3.445, 8.03], [9.18, 8.419, 6.155], [9.658, 9.838, 5.479], [4.358, 3.107, 6.459], [4.987, 6.878, 5.447], [2.139, 1.494, 8.557], [7.552, 7.973, 15.174], [1.559, 10.446, 6.487], [1.62, 1.47, 15.545], [0.732, 6.16, 6.219], [6.57, 6.749, 5.938], [5.085, 7.93, 9.2], [3.713, 6.039, 6.11], [9.44, 8.628, 7.774], [3.912, 6.239, 7.714], [4.802, 2.7, 10.577], [4.021, 9.143, 9.307], [2.591, 8.694, 9.91], [8.556, 4.02, 8.535], [9.779, 0.637, 7.723], [4.781, 0.774, 12.514], [9.298, 3.637, 12.276], [2.232, 6.563, 5.717], [0.271, 2.265, 10.434], [5.37, 5.256, 9.625], [9.202, 9.022, 12.08], [8.376, 3.129, 9.858], [1.479, 7.979, 10.807], [7.074, 5.351, 5.287], [8.817, 5.601, 8.858], [4.572, 8.601, 12.41], [9.993, 3.36, 6.05], [0.101, 7.552, 10.017], [1.748, 4.479, 12.525], [3.708, 4.437, 5.762], [2.537, 1.26, 11.124], [3.584, 1.677, 6.37], [2.275, 6.588, 11.218], [7.146, 3.866, 5.956], [0.43, 5.032, 10.225], [1.784, 4.052, 17.564], [8.431, 9.934, 9.73], [3.063, 4.262, 13.479], [5.812, 2.971, 5.726], [10.165, 2.761, 19.052], [0.43, 6.645, 23.3], [7.433, 6.644, 23.293], [3.933, 10.526, 21.823], [5.682, 2.69, 22.923], [7.432, 10.527, 21.824], [5.682, 4.161, 21.531], [9.185, 6.689, 21.338], [9.182, 2.69, 22.93], [8.67, 1.993, 15.4], [8.398, 10.566, 15.81], [1.845, 1.479, 18.284], [10.079, 8.285, 13.628], [5.684, 6.688, 21.338], [9.183, 4.161, 21.539], [2.059, 6.672, 19.199], [7.128, 5.2, 19.726], [0.846, 8.188, 19.513], [7.034, 2.814, 16.542], [7.433, 5.275, 21.82], [7.428, 3.838, 23.351], [3.78, 2.931, 19.103], [0.433, 5.277, 21.826], [4.273, 8.566, 16.787], [3.754, 5.451, 19.715], [7.577, 0.196, 19.671], [5.322, 4.205, 18.911], [1.827, 3.179, 19.429], [3.7, 2.897, 12.967], [1.195, 9.435, 17.238], [2.179, 1.441, 21.341], [2.181, 9.414, 21.539], [2.178, 10.053, 18.945], [0.028, 4.399, 15.464], [-0.136, 9.831, 14.785], [0.43, 10.528, 21.826], [5.684, 1.438, 21.34], [5.774, 0.463, 18.742], [2.179, 6.692, 21.342], [8.454, 3.919, 17.245], [3.932, 5.276, 21.822], [9.386, 10.686, 17.585], [3.934, 6.642, 23.296], [5.624, 6.093, 17.883], [9.182, 9.412, 21.534], [3.933, 3.835, 23.349], [3.29, 6.757, 16.097], [5.683, 9.41, 21.534], [1.448, 5.654, 15.982], [6.398, 2.464, 18.594], [3.227, 8.169, 18.46], [0.432, 1.395, 23.301], [8.41, 7.404, 18.803], [6.482, 7.229, 19.204], [2.182, 2.689, 22.926], [0.319, 0.036, 19.76], [7.431, 9.086, 23.351], [0.429, 9.087, 23.352], [7.589, 9.401, 14.405], [0.782, 5.096, 19.777], [9.99, 8.567, 18.052], [2.181, 7.94, 22.927], [3.933, 9.084, 23.35], [0.433, 3.838, 23.353], [8.581, 8.404, 16.42], [7.433, 1.395, 23.3], [4.007, 10.54, 19.768], [3.932, 1.393, 23.295], [2.182, 4.162, 21.537], [9.182, 1.441, 21.344], [5.683, 7.938, 22.923], [9.181, 7.939, 22.924], [2.817, 4.182, 15.093], [8.802, 4.503, 14.139], [3.105, 9.218, 15.161], [6.716, 0.736, 16.724], [5.119, 3.707, 16.894], [8.443, 6.915, 14.266], [6.802, 4.054, 14.945], [0.506, 6.629, 17.55], [6.011, 7.601, 15.576], [9.224, 5.14, 18.864], [9.293, 1.089, 19.386], [5.112, 5.45, 15.508], [4.058, 5.552, 13.412], [3.058, 7.622, 13.521], [0.902, 6.917, 14.474], [4.066, 0.077, 17.266], [0.01, 2.533, 16.735], [5.862, 8.885, 18.241], [3.327, 2.243, 16.734], [1.561, 10.162, 15.556]]}, "run_times": ["melt and quench of 2 cells with the learned potential PET-MAD, 64 runs (164 atoms): 2,820 to 4,438 s each on 4 vCPUs (AMD EPYC, Intel Xeon).", "r²SCAN relaxation in VASP, 128 runs (164 atoms): 998 to 4,667 s each on 16 vCPUs (AMD EPYC, Intel Xeon).", "HSE06 single point in VASP, 4 runs (164 atoms): 1,735 to 1,908 s each on 16 vCPUs (AMD EPYC, Intel Xeon)."]}